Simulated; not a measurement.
{"formula": "Sr2B2O5", "space_group": "P-1", "property": "electronic permittivity and Born charges", "method": {"name": "HSE06 perturbation theory, with the ions held, on the structure from r²SCAN", "program": "dft", "known_error": "In our tests of HSE06 on 19 crystals without moments, the electronic permittivity was typically 2% from the measured one, and at worst 35% too low."}, "notes": ["The indices and the reflectance, at normal incidence, hold well below the gap and above the vibrations, and the polarisability is by Clausius and Mossotti's relation. A single permittivity is a mean over directions, and the single index and the reflectance follow from the mean electronic permittivity. The principal indices are listed lowest first, and the birefringence is their spread.", "Tensors have x along a and y in the plane of a and b, and a Born tensor is that of the atom at its site's listed position, with a row for each direction of the field. An element's sites are numbered in the structure's order.", "The structure's stability wasn't tested in HSE06.", "The remaining notes are on the crystal's structure and ground state.", "The gap in r²SCAN is typically 20 to 30% too narrow, by our tests."], "caution": "The crystal's structure or ground state is in some doubt; see the notes after the results.", "structure": {"cell": {"a": 3.87, "b": 6.471, "c": 10.507, "alpha": 106.22, "beta": 90.53, "gamma": 91.65}, "sites": [["Sr", "2i", 0.2194, 0.3324, 0.0831], ["Sr", "2i", 0.2524, 0.7647, 0.6111], ["B", "2i", 0.3284, 0.3449, 0.6708], ["B", "2i", 0.3288, 0.8753, 0.1959], ["O", "2i", 0.2185, 0.0802, 0.2209], ["O", "2i", 0.2487, 0.3305, 0.5423], ["O", "2i", 0.2721, 0.5257, 0.7701], ["O", "2i", 0.2893, 0.7223, 0.078], ["O", "2i", 0.4919, 0.1642, 0.6939]], "relaxed_in": "r²SCAN", "starting_structure": "a guess, made by putting other elements into another crystal's structure, and relaxing or resizing it with learned potentials"}, "values": {"electronic_permittivity": 2.6, "refractive_index": 1.61, "principal_refractive_indices": [1.558, 1.639, 1.643], "birefringence": 0.085, "reflectance_below_the_gap": 0.055, "electronic_polarisability_Å3_per_formula_unit": 10.5, "electronic_permittivity_tensor": [[2.49, -0.1, 0.06], [-0.1, 2.64, 0.03], [0.06, 0.03, 2.68]], "born_charges_e": [{"site": "Sr1", "mean": 2.44, "tensor": [[2.52, 0.03, 0.02], [0.04, 2.34, -0.15], [-0.01, -0.12, 2.47]]}, {"site": "Sr2", "mean": 2.41, "tensor": [[2.46, 0.05, -0.01], [0.05, 2.37, 0.15], [0.02, 0.11, 2.41]]}, {"site": "B1", "mean": 2.04, "tensor": [[1.01, -0.85, 0.19], [-0.85, 2.34, 0.08], [0.32, -0.09, 2.78]]}, {"site": "B2", "mean": 2.08, "tensor": [[1.15, -0.7, 0.6], [-0.79, 2.59, 0.35], [0.5, 0.55, 2.5]]}, {"site": "O1", "mean": -1.84, "tensor": [[-1.5, 0.41, 0.02], [0.44, -2.48, -0.13], [0.04, -0.23, -1.53]]}, {"site": "O2", "mean": -1.82, "tensor": [[-1.51, 0.13, -0.24], [0.13, -1.41, 0.12], [-0.28, 0.13, -2.53]]}, {"site": "O3", "mean": -1.8, "tensor": [[-1.49, 0.23, 0.12], [0.22, -1.8, -0.4], [0.11, -0.37, -2.11]]}, {"site": "O4", "mean": -1.82, "tensor": [[-1.4, 0, -0.14], [0.01, -1.71, -0.5], [-0.12, -0.45, -2.34]]}, {"site": "O5", "mean": -1.71, "tensor": [[-1.25, 0.71, -0.56], [0.73, -2.23, 0.46], [-0.59, 0.45, -1.65]]}]}, "ground_state": {"method": "r²SCAN", "program": "dft", "energy_above_hull_meV_per_atom": 12, "magnetic_order": "none"}, "notes_on_the_results": {"notes": ["The remaining notes are on the crystal's structure and ground state.", "Another structure of this formula, a measured one (COD 1510800) in space group P2_1/c, lies 8 meV per atom below the crystal."]}, "run_times": {"this_property": ["HSE06 single point (18 atoms, 12 k-points): 11 s on 16 vCPUs (Intel Xeon).", "HSE06 DFPT permittivity and Born charges with their ground state (18 atoms, 12 k-points, further k-points of its own for the field's response): 87 s on 16 vCPUs (Intel Xeon).", "Together these used 26 vCPU-minutes."]}}